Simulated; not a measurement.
{"formula": "CuMn10N8", "space_group": "C2/m", "property": "Bader charges", "method": {"name": "r²SCAN, with Bader's analysis of the density", "program": "our DFT code", "known_error": "In our tests on over 100 crystals, our DFT code's and VASP's mean charges of an element differed by 0.01 e in the median, and by about 0.3 e at most, in perchlorates, where our DFT code's match a calculation with all the electrons."}, "notes": ["Sites are numbered by element in the order of the structure's list, and are given only where an element's atoms differ by 0.05 e or more.", "A Bader charge is not an oxidation state: in a salt it's usually smaller, and in an alloy it also counts how the atoms share the space.", "Our own script averages the atoms' charges, and gives any maximum of the density on a bond between two like atoms of a non-metal or metalloid to those atoms.", "Electrons between the atoms, as in an electride, count as an atom's unless the density has a maximum there.", "The remaining notes are on the crystal's structure and ground state.", "r²SCAN can give a metal moments that are too large, or that the real one lacks, and can choose the wrong order.", "r²SCAN's large moments on Mn made several metals' volumes over 5% too large in our tests."], "values": {"mean_charges_e": {"Cu": 0.46, "Mn": 1.21, "N": -1.57}, "charges_of_unlike_sites_e": {"Mn1": 1.37, "Mn2": 1.3, "Mn3": 0.9, "Mn4": 1.19, "Mn5": 1.3, "N1": -1.57, "N2": -1.53, "N3": -1.59, "N4": -1.6}, "mean_basin_volumes_Å3": {"Cu": 11.9, "Mn": 10.0, "N": 10.6}}, "structure": {"cell": {"a": 15.266, "b": 4.122, "c": 6.417, "beta": 103}, "sites": [["Cu", "2a", 0, 0, 0], ["Mn", "4i", 0.0897, 0, 0.4611], ["Mn", "4i", 0.181, 0, 0.9232], ["Mn", "4i", 0.2775, 0, 0.3655], ["Mn", "4i", 0.3605, 0, 0.8115], ["Mn", "4i", 0.4543, 0, 0.2643], ["N", "4i", 0.0479, 0, 0.7415], ["N", "4i", 0.1531, 0, 0.2185], ["N", "4i", 0.3172, 0, 0.0844], ["N", "4i", 0.4052, 0, 0.5438]], "relaxed_in": "r²SCAN", "starting_structure": "a calculated one from the Alexandria database"}, "ground_state": {"method": "r²SCAN", "program": "our DFT code", "energy_above_hull_meV_per_atom": 80, "magnetic_order": "antiferromagnetic"}, "run_times": {"this_property": ["Our DFT code, r²SCAN single point with Bader charges (38 atoms, 288 k-points, spin-polarised): 3.7 min on 16 vCPUs (Intel Xeon)."]}}